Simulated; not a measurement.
{"formula": "MnV4O12", "space_group": "C2", "property": "band gap", "method": {"name": "HSE06, without phonons or spin–orbit coupling", "program": "dft", "known_error": "In our tests on 44 magnetic insulators of 3d metals, HSE06 missed the measured gap, mostly an edge of absorption, by 0.7 eV on average, and was usually too wide."}, "notes": ["Whether the gap is direct is judged in the zone of the magnetic cell, which is twice as large as the crystal's primitive cell and folds its bands.", "Excitations within a partly filled d shell can absorb light far below this gap.", "The remaining notes are on the crystal's structure and ground state.", "r²SCAN+U can choose the wrong magnetic order, or give one to a crystal that really has none."], "values": {"band_gap_eV": 2.86, "gap_type": "indirect", "least_direct_gap_eV": 2.95, "sizes_of_the_largest_moments_within_atomic_spheres_μB": {"Mn": 2.54}}, "structure": {"cell": {"a": 9.809, "b": 8.482, "c": 5.883, "beta": 109.69}, "sites": [["Mn", "2a", 0, 0.0056, 0], ["V", "4c", 0.1993, 0.6686, 0.983], ["V", "4c", 0.2201, 0.4902, 0.5095], ["O", "4c", 0.0997, 0.0054, 0.3308], ["O", "4c", 0.1208, 0.1702, 0.9538], ["O", "4c", 0.1307, 0.5763, 0.7022], ["O", "4c", 0.1318, 0.8544, 0.9602], ["O", "4c", 0.156, 0.5621, 0.2002], ["O", "4c", 0.1826, 0.3075, 0.4928]], "relaxed_in": "r²SCAN+U (U = 1.7 eV on Mn and 1 eV on V)", "starting_structure": "a calculated one from the Materials Project"}, "ground_state": {"method": "r²SCAN+U", "program": "dft", "energy_above_hull_meV_per_atom": 66, "band_gap_eV": 1.78, "magnetic_order": "antiferromagnetic"}, "run_times": {"this_property": ["HSE06 single point with band energies (34 atoms, 20 k-points, bands at 9 k-points, spin-polarised): 3.8 min on 16 vCPUs (AMD EPYC)."]}}